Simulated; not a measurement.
{"formula": "Ta2Ru5P", "space_group": "Pbam", "property": "electric field gradients and quadrupole couplings", "method": {"name": "r²SCAN", "program": "dft", "known_error": "In our tests on 74 crystals, 83 quadrupole couplings of various elements lay typically 10% from the measured ones, and within 25% four times in five, though small ones can be far off."}, "notes": ["The gradients are for atoms at rest. Vzz is the tensor's principal value of largest size. A coupling is the size of eQVzz/h, for the isotope's tabulated quadrupole moment Q (Stone, IAEA, INDC(NDS)-0833, 2021). A site's number counts its element's sites in the structure's order.", "Spin–orbit coupling is left out, which can move the gradients at and beside Ta. In our tests it moved some heavy elements' by next to nothing, and Bi's in Bi₂Se₃ by over half."], "caution": "Some of these results are doubtful; see the notes after them.", "values": {"sites": {"Ta": {"Vzz_1e21_V_per_m2": -10.1, "asymmetry": 0.03, "isotope": "181Ta", "quadrupole_coupling_size_MHz": 773, "highest_NQR_line_MHz": 166}, "Ru1": {"Vzz_1e21_V_per_m2": 9.74, "asymmetry": 0.27, "Vzz_axis": "at 54° to its shortest bond (to Ta)", "isotope": "101Ru", "quadrupole_coupling_size_MHz": 108, "highest_NQR_line_MHz": 32.0}, "Ru2": {"Vzz_1e21_V_per_m2": -1.53, "asymmetry": 0.43, "Vzz_axis": "at 81° to its shortest bond (to P)", "isotope": "101Ru", "quadrupole_coupling_size_MHz": 17.0, "highest_NQR_line_MHz": 4.93}, "Ru3": {"Vzz_1e21_V_per_m2": 5.83, "asymmetry": 0.32, "Vzz_axis": "at 40° to its shortest bond (to P)", "isotope": "101Ru", "quadrupole_coupling_size_MHz": 64.9, "highest_NQR_line_MHz": 19.1}, "P": {"Vzz_1e21_V_per_m2": 4.75, "asymmetry": 0.41}}}, "structure": {"cell": {"a": 5.403, "b": 10.47, "c": 4.007}, "sites": [["Ta", "4g", 0.1591, 0.1429, 0], ["Ru", "2b", 0, 0, 0.5], ["Ru", "4g", 0.1704, 0.3975, 0], ["Ru", "4h", 0.0895, 0.7433, 0.5], ["P", "2d", 0, 0.5, 0.5]], "relaxed_in": "r²SCAN", "starting_structure": "a guess, made by putting other elements into another crystal's structure, and relaxing or resizing it with learned potentials"}, "ground_state": {"method": "r²SCAN", "program": "dft", "energy_above_hull_meV_per_atom": 0, "magnetic_order": "none"}, "notes_on_the_results": {"notes": ["By Löwdin's projections, Ru1's d orbitals hold 7.36 electrons, and dxy + dx²−y² − (dxz + dyz)/2 − dz² is +0.02, with z along the axis of Vzz; Ru2's d orbitals hold 7.40 electrons, and dxy + dx²−y² − (dxz + dyz)/2 − dz² is −0.06, with z along the axis of Vzz; Ru3's d orbitals hold 7.35 electrons, and dxy + dx²−y² − (dxz + dyz)/2 − dz² is +0.07, with z along the axis of Vzz. These counts move charge from anions to cations, so they compare only between sites with like neighbours, and to about 0.03 electron. A positive imbalance makes Vzz more positive, but uneven p orbitals, which aren't counted, often outweigh it.", "At Ta and P, a coarser mesh of k-points may change the gradient by up to a quarter, or by 0.04 × 10²¹ V/m² where it is small."]}, "run_times": {"this_property": ["r²SCAN single point with electric field gradients, 2 runs (16 atoms): 14 s (384 k-points) and 33 s (768 k-points) on 16 vCPUs (Intel Xeon).", "r²SCAN single point (16 atoms, 384 k-points): 23 s on 16 vCPUs (Intel Xeon).", "Together these used 19 vCPU-minutes."]}}